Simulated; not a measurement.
{"formula": "ScVRu2", "space_group": "P4/mmm", "property": "Bader charges", "method": {"name": "r²SCAN, with Bader's analysis of the density", "program": "our DFT code", "known_error": "In our tests on over 100 crystals, our DFT code's and VASP's mean charges of an element differed by 0.01 e in the median, and by about 0.3 e at most, in perchlorates, where our DFT code's match a calculation with all the electrons."}, "notes": ["A Bader charge is not an oxidation state: in a salt it's usually smaller, and in an alloy it also counts how the atoms share the space.", "Our own script averages the atoms' charges, and gives any maximum of the density on a bond between two like atoms of a non-metal or metalloid to those atoms.", "Electrons between the atoms, as in an electride, count as an atom's unless the density has a maximum there."], "values": {"mean_charges_e": {"Sc": 1.49, "V": 1.04, "Ru": -1.27}, "mean_basin_volumes_Å3": {"Sc": 9.1, "V": 10.4, "Ru": 19.6}}, "structure": {"cell": {"a": 4.364, "c": 3.077}, "sites": [["Sc", "1a", 0, 0, 0], ["V", "1c", 0.5, 0.5, 0], ["Ru", "2e", 0, 0.5, 0.5]], "relaxed_in": "r²SCAN", "starting_structure": "a calculated one from the Alexandria database"}, "ground_state": {"method": "r²SCAN", "program": "our DFT code", "energy_above_hull_meV_per_atom": 47, "magnetic_order": "none"}, "notes_on_the_results": {"notes": ["The remaining notes are on the crystal's structure and ground state.", "The crystal lies 47 meV per atom above another structure of this formula, one from OQMD in space group P4/mmm too but with its atoms arranged differently."]}, "run_times": {"this_property": ["Our DFT code, r²SCAN single point with Bader charges (4 atoms, 3,564 k-points): 18 s on 4 vCPUs (Intel Xeon)."]}}